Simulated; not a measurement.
{"formula": "MgWNi6", "space_group": "P4/mmm", "property": "optical response and colour of a metal", "method": {"name": "r²SCAN", "program": "dft", "known_error": "In our tests on 21 metals, its reflectance near 633 nm missed the measured one by 4 percentage points in the median, but by 19 to 28 in copper, TiN and AuAl₂, and in an earlier test by 38 in VN."}, "notes": ["The spectrum is that of independent particles, without local fields or spin–orbit coupling. The free electrons' damping isn't calculated, but taken as 0.1 eV. The transitions between bands are smeared by 0.1 eV, and their lifetimes, which would smooth peaks and dips, are left out.", "A reflectance is a flat surface's at normal incidence, and the colour is that of its mirror reflection in daylight. They and ε are means over polarisations. The film is free-standing and has that mean ε, and the sunlight is AM1.5G. The sphere is far smaller than the wavelength, and a value for a range is a mean over photon energy.", "The lowest plasmon is taken as the first energy at which ε₁ rises through zero with an ε₂ under 2, or under 5 if that zero is sharp. The strongest peak of energy loss can lie far higher. Over 8 eV ε₁ often grazes zero, so the plasmon can be many eV wide, and another zero could have counted. Its energy hasn't been tested against measurement."], "structure": {"cell": {"a": 3.604, "c": 7.153}, "sites": [["Mg", "1a", 0, 0, 0], ["W", "1b", 0, 0, 0.5], ["Ni", "1c", 0.5, 0.5, 0], ["Ni", "1d", 0.5, 0.5, 0.5], ["Ni", "4i", 0, 0.5, 0.2588]], "relaxed_in": "r²SCAN", "starting_structure": "a guess, made by putting other elements into a structure that a learned potential had relaxed, and scaling its cell"}, "values": {"unscreened_plasma_energy_of_free_electrons_eV": 2.17, "least_unscreened_plasma_energy_over_polarisations_eV": 2.11, "polarisation_of_plasmon_and_onset": "none, as they are those of the mean ε", "lowest_plasmon_eV": 10.89, "interband_onset_eV": null, "reflectance_percent": {"450 nm": 65, "550 nm": 64, "633 nm": 67, "650 nm": 67}, "permittivity_at_633_nm": {"ε1": -6.7, "ε2": 39}, "interband_ε2": {"0.5 eV": 17, "0.75 eV": 55, "1 eV": 63, "1.25 eV": 48, "1.5 eV": 49, "2 eV": 36, "3 eV": 19, "5 eV": 6.8}, "plasmonic_quality_−ε1/ε2_at_633_nm": 0.17, "colour_CIELAB": {"L*": 84, "a*": 1, "b*": -1, "C*": 2}, "sunlight_absorbed_by_an_opaque_piece_percent": 35, "daylight_through_a_10_nm_film_percent": 12, "width_of_hyperbolic_range_eV": 0.0, "absorption_of_a_small_sphere_in_water_um2_per_um3": {"400 to 700 nm": 9.1, "700 to 1350 nm": 2.3}, "mean_interband_ε2_from_800_to_2500_nm": 50}, "ground_state": {"method": "r²SCAN", "program": "dft", "energy_above_hull_meV_per_atom": 6, "magnetic_order": "none"}, "notes_on_the_results": {"notes": ["The free electrons' plasma energy is 2.17 eV (2.2 across c and 2.1 along c). The mean ε₁ first rises through zero at 0.25 eV, but with an ε₂ of 28 that is too damped to count as a plasmon. The lowest zero that is sharp, or has little loss, is the plasmon at 10.89 eV.", "Up to 8 eV, the mean ε₂ of the transitions between bands has a local peak of 63 at 1.0 eV. It is already over 1 at 0.3 eV, the lowest energy that is looked at, so no onset is given. A clear window, in which it stays under 1 just above the plasmon, is looked for only where the plasmon lies under 5 eV.", "The absorption of a small sphere of it in water has no strong, clear peak between 0.5 and 5 eV, but rises to 77 μm² per μm³ by 5 eV. The sphere's plasmon needs ε₁ near −3.5 and a small ε₂.", "From 2.13 eV to 2.41 eV, ε₁ is negative for one polarisation and positive for another, and that is the widest of several such stretches. But to count as hyperbolic it has to be larger in size than ε₂ in both, and no such range is 0.05 eV wide. Within that stretch it comes nearest at 2.32 eV, where ε is −8.5 + 33i across c and 1.9 + 31i along c."]}, "run_times": {"this_property": ["r²SCAN single point with independent-particle optics (8 atoms, 648 k-points, 324-point k-mesh for the optics, 134 bands, k·p interpolation between the k-points): 73 s on 4 vCPUs (AMD EPYC)."]}}